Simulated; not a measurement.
{"formula": "CsRbV2Cl8", "space_group": "R-3", "property": "effective masses", "method": {"name": "r²SCAN+U+rVV10 without spin–orbit coupling or phonons, as the bare bands' conductivity masses, averaged over each edge's carriers at 300 K", "program": "The DFT code and BoltzTraP2 26.3.1"}, "notes": ["A carrier's mass is the harmonic mean over directions.", "The distance to the next band is the least at one k-point, among the states within 0.1 eV of the edge.", "A density-of-states mass is that of one band with both spins which would hold as many carriers.", "The moments are held in their order, which a real crystal may have lost at 300 K. Another order, even of nearly the same energy, can halve or double a heavy mass.", "These masses can depend strongly on the U, and with the same U two codes differed by a quarter in one of our tests. Real carriers in such a crystal may hop as small polarons, which are left out.", "Coordinates of k are in the reciprocal axes of the conventional cell.", "The remaining notes are on the crystal's structure and ground state.", "In our tests on five chlorides and bromides, the gap in r²SCAN with a U was up to 1.5 eV too narrow.", "r²SCAN+U+rVV10 can choose the wrong magnetic order, or give one to a crystal that really has none."], "caution": "Some of these results are doubtful; see the notes after them.", "structure": {"cell": {"a": 6.861, "c": 27.826}, "sites": [["Cs", "3a", 0, 0, 0], ["Rb", "3b", 0, 0, 0.5], ["V", "6c", 0, 0, 0.2575], ["Cl", "6c", 0, 0, 0.3379], ["Cl", "18f", -0.0031, 0.4036, 0.4363]], "relaxed_in": "r²SCAN+U+rVV10 (U = 1 eV on V)", "starting_structure": "a calculated one from the Alexandria database"}, "values": {"electron_mass_mₑ": 18, "electron_masses_by_direction_mₑ": {"in the ab plane": 19, "along c": 16}, "electron_density_of_states_mass_mₑ": 11, "effective_density_of_conduction_states_at_300_K_per_cm3": 8.9e+20, "conduction_bottom_at": "zone-boundary point k = (0, 0, 1.5)", "distance_to_the_next_conduction_band_of_its_spin_eV": 0.0, "distance_to_the_conduction_bottom_of_the_other_spin_eV": 0.89, "hole_mass_mₑ": 13, "hole_masses_by_direction_mₑ": {"in the ab plane": 14, "along c": 12}, "hole_density_of_states_mass_mₑ": 10, "effective_density_of_valence_states_at_300_K_per_cm3": 8.4e+20, "valence_top_at": "zone-boundary point k = (0, 0.5, 1)", "distance_to_the_next_valence_band_of_its_spin_eV": 0.0, "distance_to_the_valence_top_of_the_other_spin_eV": 1.75}, "ground_state": {"method": "r²SCAN+U+rVV10", "program": "dft", "energy_above_hull_meV_per_atom": 96, "magnetic_order": "ferromagnetic", "kind_of_order_is_decided_in_this_method": false}, "notes_on_the_results": {"notes": ["The remaining notes are on the crystal's structure and ground state.", "The magnetic order is undecided, since the lowest states are too close to rank with confidence.", "The gap depends on the order: in r²SCAN+U+rVV10 and on the same k-points, another state, with opposed spins and no net moment, has a gap that is 0.12 eV wider."], "on_the_method": {"known_error": "We have no test on magnets or on bands as narrow as its electrons' and holes', whose masses depend strongly on the functional and the U, and whose real carriers often hop as small polarons."}}, "run_times": {"this_property": ["r²SCAN+U+rVV10 single point with band energies, 6 runs (12 atoms, 108 k-points, spin-polarised): from 10 s (bands at 1 k-point) to 56 s (bands at 320 k-points) on 16 vCPUs (Intel Xeon), summing to 2.5 min.", "BoltzTraP2, band interpolation and Boltzmann transport (12 atoms, 10 bands, 264 irreducible k-points): 7 s on 4 vCPUs (Intel Xeon).", "Together these used 41 vCPU-minutes."]}}